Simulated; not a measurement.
{"formula": "BaPdTeO6", "space_group": "P312", "property": "point defect", "of": {"defect": "Pd on Ba's site"}, "method": {"name": "DD-RSH-CAM supercell at one k-point, with the atoms held where r²SCAN left them after a search in PBEsol, and corrected for its size", "program": "VASP 6.6.1, with our DFT code for the band gap and the permittivities, and pydefect 0.10.1 for the correction"}, "notes": ["Charges from +4 to −2 were calculated, in a supercell of 72 atoms whose images lie 10.4 Å apart. There, at one mean-value k-point, away from Γ, VASP relaxed 28 defect structures with PBEsol, and then, with r²SCAN, the best at each charge that the defect held. A relaxation stops, often at its first step in the second functional, once it is predicted to gain under 4 meV more in the first or 8 meV in the second, and that gain is counted. One that runs out of steps may have up to 50 meV left. The size correction (after Kumagai and Oba) uses a static permittivity of 7.7 to 11.4 by axis.", "The remaining notes are on the crystal's structure and ground state.", "In our tests on compounds of Rh, Ir, Pd, Pt or Au with oxygen or a halogen, the gap in r²SCAN was typically 30 to 50% narrower than HSE06's, which may itself be too wide."], "caution": "Some of these results are doubtful; see the notes after them.", "values": {"stable_charges": null, "transition_levels": null}, "structure": {"cell": {"a": 5.22, "c": 5.841}, "sites": [["Ba", "1a", 0, 0, 0], ["Pd", "1d", "1/3", "2/3", 0.5], ["Te", "1f", "2/3", "1/3", 0.5], ["O", "6l", 0.3798, 0.0095, 0.6873]], "relaxed_in": "r²SCAN", "starting_structure": "a calculated one from the Alexandria database"}, "ground_state": {"method": "r²SCAN", "program": "our DFT code", "energy_above_hull_meV_per_atom": 0, "magnetic_order": "none"}, "notes_on_the_results": {"notes": ["VASP then ran DD-RSH-CAM on seven of the defect's structures and on the perfect cell, with the atoms held. Those are the states that were stable in r²SCAN or might become so, with any other spin that lay lowest in PBEsol but that neither of the two could hold, and the hybrid hasn't tested any other charge. The valence-band top is the perfect cell's highest level, moved by r²SCAN's step from its k-point to the true top, and the gap of 4.9 eV is DD-RSH-CAM's by our DFT code. These values leave out spin–orbit coupling, which narrows the ground state's gap by 0.05 eV. DD-RSH-CAM's share of exact exchange falls from 100% at short range to 23% at long range, which is the inverse of the crystal's electronic permittivity, and is half way between at 0.4 Å. Where a band edge is made of d levels whose shell isn't full, DD-RSH-CAM's gap can be far too wide: by 1 to 3 eV in the monoxides from MnO to NiO (Liu et al., 2020, J. Phys.: Condens. Matter 32, 015502). In our tests it is 0.7 eV too wide in TiO₂, whose shell is empty, and in LiCoO₂, whose cobalt has no moment, it is 6.5 eV where HSE06 gives 4.2.", "Its levels in DD-RSH-CAM aren't settled, since not every run finished soundly.", "Counting from the valence-band top, the study from r²SCAN's energies, in HSE06's gap of 3.3 eV, has (+2/0) at 0.60 eV; (0/−1) at 2.38 eV; (−1/−2) at 2.99 eV. That puts (+2/0) 2.72 eV, (0/−1) 0.94 eV and (−1/−2) 0.33 eV below HSE06's conduction-band bottom. Not all of that study's levels are settled.", "These further numbers aren't settled. By DD-RSH-CAM's own states, at +4, +3, +1, 0, −1 and −2, (+3/+1) lies 0.82 eV above the valence-band top, (+1/0) lies 1.40 eV above the valence-band top and (0/−1) lies 1.30 eV below the conduction-band bottom."], "on_the_method": {"known_error": "This sort of defect wasn't checked systematically, but donors' levels deeper than 0.1 eV were 0.4 eV from measured ones on average, and anion vacancies' 0.2 eV."}}, "run_times": {"this_property": ["Our DFT code, r²SCAN DFPT permittivity and Born charges with their ground state (9 atoms, 5×5×5 k-mesh, further k-points of its own for the field's response): 51 s on 4 vCPUs (Intel Xeon Platinum 8124M).", "Our DFT code, RPA@r²SCAN dielectric matrix at one q-point with its ground state (9 atoms, 3 k-points, 1,237 empty bands, 150 eV screening cutoff): 15 s on 16 vCPUs (Intel Xeon).", "Our DFT code, DD-RSH-CAM single point (9 atoms, 81 k-points): 25 s on 16 vCPUs (Intel Xeon).", "Our DFT code, DD-RSH-CAM's screened stand-in single point with band energies (9 atoms, 81 k-points, bands at 1 k-point): 50 s on 16 vCPUs (Intel Xeon).", "Our DFT code, r²SCAN single point (9 atoms, 81 k-points): 12 s on 4 vCPUs (Intel Xeon).", "Our DFT code, HSE06 single point with band energies (9 atoms, 81 k-points, bands at 1 k-point): 19 s on 16 vCPUs (AMD EPYC).", "Our DFT code, r²SCAN single point with band energies (9 atoms, 180 k-points, bands at 4 k-points): 16 s on 4 vCPUs (Intel Xeon).", "Our DFT code, r²SCAN DFPT Γ-point phonons, permittivity and Born charges with their ground state (9 atoms, 5×5×5 k-mesh, further k-points of its own for the field's response): 25 s on 16 vCPUs (AMD EPYC).", "pydefect, finite-size charge corrections, 35 runs: 2 s each on 4 vCPUs, summing to 70 s.", "Its runs, timed or not, include those on the perfect crystal, and the semilocal search for the defect's structures."]}}